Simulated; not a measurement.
{"formula": "GdYScSbO7", "space_group": "Imma", "property": "band gap", "method": {"name": "HSE06, without phonons or spin–orbit coupling, but for the values that name the coupling", "program": "dft", "known_error": "In our tests on crystals other than halides to which it gave 4 to 6 eV, HSE06 missed 14 measured band gaps by 0.4 eV on average, nearly always too narrow, and 28 edges of absorption by as much, either way."}, "notes": ["That is with the moments along c, and is only an estimate, since a magnet's band edges may be other states in the two methods.", "Coordinates of k are in the reciprocal axes of the conventional cell.", "The remaining notes are on the crystal's structure and ground state.", "r²SCAN can choose the wrong magnetic order, or give one to a crystal that really has none."], "values": {"band_gap_eV": 4.76, "gap_type": "indirect", "valence_top_at": "zone-boundary point k = (0, 0, 1)", "conduction_bottom_at": "Γ", "least_direct_gap_eV": 4.94, "least_direct_gap_at": "Γ", "band_gap_with_spin_orbit_eV": 4.77}, "structure": {"cell": {"a": 7.308, "b": 7.404, "c": 10.357}, "sites": [["Gd", "4a", 0, 0, 0], ["Y", "4c", 0.25, 0.25, 0.25], ["Sc", "4d", 0.25, 0.25, 0.75], ["Sb", "4b", 0, 0, 0.5], ["O", "4e", 0, 0.25, 0.1322], ["O", "4e", 0, 0.25, 0.4292], ["O", "4e", 0, 0.25, 0.8478], ["O", "16j", 0.1991, 0.0292, 0.6259]], "relaxed_in": "r²SCAN", "starting_structure": "a calculated one from the Materials Project"}, "ground_state": {"method": "r²SCAN", "program": "dft", "energy_above_hull_meV_per_atom": 0, "band_gap_eV": 3.71, "band_gap_with_spin_orbit_eV": 3.71, "magnetic_order": "antiferromagnetic"}, "notes_on_the_results": {"notes": ["The gap with spin–orbit coupling is HSE06's, plus the 0.01 eV that the coupling adds to the gap in r²SCAN on this structure."]}, "run_times": {"this_property": ["HSE06 single point with band energies (22 atoms, 3×3×3 k-mesh, bands at 5 k-points, spin-polarised): 1.7 min on 16 vCPUs (Intel Xeon)."]}}